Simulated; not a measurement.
{"property": "how strain changes a hop's barrier", "host": "quartz-type GeO2", "formula": "GeO2", "defect": "an interstitial K", "symbol": "K_i", "method": "Plane-wave PAW DFT, in a supercell of 126 sites with one k-point away from Γ, Gaussian smearing of 0.01 eV and no symmetry, at 0 K and without vibrations, dispersion or spin–orbit coupling. The starts are the lowest form and the highest saddle of the lowest path for long-range travel that a search with elastic bands had found in r²SCAN, without strain and with an older build. r²SCAN relaxed the atoms to 0.005 eV/Å without strain, and to 0.01 at each strain of the series. The saddle, to twice those forces, came from a minimum-mode search that tested its curvature and order once but not its ends, and was mostly followed by relaxations across that mode and our own Newton steps along it. HSE06 and PBEsol each moved the atoms again, without strain. Each method has its own lattice and elastic constants, and its cutoff's middle is 570 eV in r²SCAN, 510 eV in HSE06 and 510 eV in PBEsol. Each relaxed cell was searched for lower electronic states. A strained one starts from the unstrained structure and magnetic order, so another form may come lower under strain. Dipoles come from the stress less the perfect supercell's, averaged over the defect's own symmetry. Charged formation energies have Kumagai and Oba's correction, with r²SCAN's static permittivity and its slope in the strain. Their dipoles take the band edge's own slope, in place of the program's estimated offset. A barrier is a plain difference of energies.", "known_error": "This kind missed its check against measurements. The main methods missed five measured migration volumes, all small, by 93% of their mean size on average. Only one was in a host with a gap, germanium, where r²SCAN has the right sign but over twice the size. No saddle's anisotropy was checked. A migration volume can depend on the supercell's size, mostly in oxides and Ge. In r²SCAN a larger supercell changed 13 of 77 migration volumes by over 10% and 0.5 Å³, with a median of 19% among those. Ten of them were among the 32 in oxides, and two among the five in Ge.", "definitions": "Strain and stress are positive in tension. The conventional cell's a lies along x and its b in the plane of x and y, and tensors are listed as xx, yy, zz, yz, xz and xy. The elastic dipole is minus the formation energy's slope in the strain, with the atoms' chemical potentials fixed. The relaxation volume is that energy's slope in the pressure, where 1 Å³ is 6.24 meV/GPa. It's the crystal's change of volume at a fixed number of sites. An atom's listed neighbours are only its nearest, and may leave out bonds that are over about a tenth longer. A charged defect's values depend on where its electrons go, and have the Fermi level tied to the valence band's top unless they name the conduction band. Where a strain splits either edge, dipoles and slopes take its mean. The barrier is the saddle's energy over the lowest form's, which needn't lie beside it, and leaves out the defect's formation. The migration dipole is the saddle's less the mean over the lowest form's orientations, and a positive migration volume means that pressure raises the barrier. Under biaxial strain the crystal is a film on the named plane with a free face, and under uniaxial stress a bar along the named direction with free sides, both by linear elasticity. Slopes are for the printed orientation under each equivalent plane or direction. The series takes at each sign the one that lowers the energy most, as if the defect could turn, and does so for the form and the saddle separately, so it gives the easiest copy of this hop, which needn't be enough for long-range travel. The barrier's slopes hold only while a strain splits the lowest form's orientations by less than kT.", "notes": ["The search for this path had a higher r²SCAN barrier in a larger supercell, so the barrier here, and any rate from it, probably depends on the cell's size.", "This charge needn't be the stable one at a given Fermi level.", "Without strain, one such path runs only along one line, or any equivalent one, and the search found none as low that spreads further."], "host_crystal": {"space_group": "P3_121", "a_b_c_Å": {"r²SCAN": [4.987, 4.987, 5.675], "HSE06": [5.066, 5.066, 5.698], "PBEsol": [4.989, 4.989, 5.691]}, "volume_per_atom_Å3": {"r²SCAN": 13.58, "HSE06": 14.07, "PBEsol": 13.63}, "bulk_modulus_GPa": {"r²SCAN": 40, "HSE06": 37, "PBEsol": 36}, "elastic_constants_in_r²SCAN_GPa": {"C11": 62, "C12": 24, "C13": 25, "C33": 111, "C44": 34, "C66": 19}, "band_gap_eV": {"r²SCAN": 4.22, "HSE06": 5.51, "PBEsol": 3.38}, "gap_under_pressure_meV_per_GPa": {"r²SCAN": 41.7, "HSE06": 56.0, "PBEsol": 31.1}}, "lowest_form": {"charge": 1, "net_spin_μB": 0, "structure_in_r²SCAN": {"point_group_within_0.1_Å": "1", "in_words": "One K lies between the sites, with 2 O at 2.38 Å, 6 O at 2.63 to 2.88 Å and 6 Ge at 2.99 to 3.29 Å. One O has 2 Ge at 1.76 to 1.77 Å and 1 K at 2.38 Å, and lies 0.65 Å from a site of O, which in the perfect crystal has 2 neighbours at a mean 1.75 Å. The host's other largest moves are O by 0.60 Å, O by 0.39 Å, O by 0.38 Å and Ge by 0.37 Å.", "nearest_atoms_Å": ["O -0.97 -0.66 -0.18", "K 0.97 0.66 0.18", "Ge -0.09 -2.09 -0.70", "Ge -1.74 0.02 1.26", "O 3.06 1.69 0.69", "O 1.88 1.92 -1.94", "O -0.47 0.50 2.41", "O 1.55 -1.63 -1.17", "O 2.63 -0.96 1.70", "O -0.64 2.58 -1.14", "O -2.77 -1.17 1.96", "O 0.18 3.03 1.62", "Ge 2.92 2.73 -0.74", "Ge 3.86 0.22 1.23", "Ge 0.25 2.12 -2.59", "Ge 0.14 2.02 3.06", "O 4.49 3.00 -1.39"]}, "Bader_charges_and_volumes_in_r²SCAN": "K +0.83 e and 15.5 Å³; O -1.31 e and 14.2 Å³; the perfect host's Ge +2.56 e and 7.6 Å³; the perfect host's O -1.28 e and 16.6 Å³", "elastic_dipole_eV": {"r²SCAN": [11.5, 5.6, 5.8, 0.1, 0.8, 5.3], "HSE06": [9.5, 4.7, 4.4, -0.2, 0.1, 4.4], "PBEsol": [10.7, 5.1, 5.3, 0.2, 0.9, 5.0]}, "relaxation_volume_Å3": {"r²SCAN": 32.4, "HSE06": 28.5, "PBEsol": 33.1}, "relaxation_volume_with_the_Fermi_level_at_the_conduction_band_Å3": {"r²SCAN": 39.1, "HSE06": 37.4, "PBEsol": 38.1}}, "saddle": {"charge": 1, "net_spin_μB": 0, "structure_in_r²SCAN": {"point_group_within_0.1_Å": "2", "in_words": "One K lies between the sites, with 4 O at 2.40 to 2.47 Å, 2 O at 2.90 to 2.92 Å, 4 Ge at 2.95 to 3.06 Å and 1 Ge at 3.47 Å. One O has 2 Ge at 1.76 to 1.77 Å and 1 K at 2.40 Å, and lies 0.56 Å from a site of O, which in the perfect crystal has 2 neighbours at a mean 1.75 Å. The host's other largest moves are O by 0.56 Å, Ge by 0.56 Å, O by 0.41 Å and O by 0.40 Å.", "nearest_atoms_Å": ["O -1.07 0.49 -0.23", "K 1.07 -0.49 0.23", "Ge -1.87 -0.23 -1.62", "Ge -0.41 2.06 0.24", "O 1.28 1.85 0.71", "O 1.58 -2.47 1.59", "O 2.51 -1.95 -1.14", "O -1.15 2.60 1.70", "O 2.22 0.70 -2.15", "O -0.57 -0.91 2.61", "Ge 2.55 -3.09 0.23", "Ge 3.40 -0.53 -1.71", "Ge -0.10 -2.55 2.16", "Ge 2.30 2.15 2.11"]}, "Bader_charges_and_volumes_in_r²SCAN": "K +0.83 e and 16.4 Å³; O -1.31 e and 14.7 Å³", "elastic_dipole_eV": {"r²SCAN": [6.5, 12.1, 5.6, -1.4, -2.4, -4.8], "HSE06": [5.5, 10.3, 4.2, -1.1, -1.8, -4.2], "PBEsol": [5.9, 11.0, 5.2, -1.2, -2.1, -4.4]}, "relaxation_volume_Å3": {"r²SCAN": 34.8, "HSE06": 31.0, "PBEsol": 35.0}, "relaxation_volume_with_the_Fermi_level_at_the_conduction_band_Å3": {"r²SCAN": 41.5, "HSE06": 39.9, "PBEsol": 40.0}}, "hop": {"largest_moves_between_its_ends": "K by (-0.9, -0.5, -1.9) Å", "barrier_eV": {"r²SCAN": 0.17, "HSE06": 0.13, "PBEsol": 0.15}, "migration_dipole_eV": {"r²SCAN": [-2.1, 3.5, -0.1, -1.4, -2.4, -4.8], "HSE06": [-1.6, 3.2, -0.2, -1.1, -1.8, -4.2], "PBEsol": [-2.0, 3.1, -0.1, -1.2, -2.1, -4.4]}, "migration_volume_Å3": {"r²SCAN": 2.4, "HSE06": 2.5, "PBEsol": 1.9}, "slopes_of_the_barrier": {"meV_per_%_of_biaxial_strain": {"(0 0 1)": {"r²SCAN": -15, "HSE06": -16, "PBEsol": -11}}, "meV_per_%_of_strain_under_uniaxial_stress": {"[1 0 0], [1 1 0]": {"r²SCAN": 32, "HSE06": 25, "PBEsol": 30}, "[0 1 0]": {"r²SCAN": -79, "HSE06": -68, "PBEsol": -72}}}, "classical_rates_with_an_assumed_prefactor_of_1e13_per_s": {"at_400_°C": "A method's barrier is under 3 kT, so such a rate doesn't apply."}}, "agreement_of_the_methods": "Each of the defect's volumes and slopes has 3 methods. Of the 8 that aren't close to zero, they agree on every sign, and their range is a median 14% of the largest size.", "series_in_r²SCAN": {"hydrostatic_pressure": {"volume_change_%": [-1.5, 0.0, 1.5], "pressure_GPa": [0.62, 0.0, -0.58], "lowest_form": {"mean_distance_from_K_to_its_4_nearest_O_Å": [2.508, 2.513, 2.518]}, "saddle": {"mean_distance_from_K_to_its_4_nearest_O_Å": [2.422, 2.43, 2.438]}, "barrier_eV": [0.175, 0.166, 0.157]}, "biaxial_strain_on_(0 0 1)": {"strain_%": [-2.0, -1.0, 0.0, 1.0, 2.0], "stress_GPa": [-1.6, -0.77, 0.0, 0.72, 1.4], "volume_change_per_unit_strain": 1.54, "lowest_form": {"mean_distance_from_K_to_its_4_nearest_O_Å": [2.505, 2.509, 2.513, 2.517, 2.522]}, "saddle": {"mean_distance_from_K_to_its_4_nearest_O_Å": [2.409, 2.42, 2.43, 2.44, 2.451]}, "barrier_eV": [0.195, 0.181, 0.166, 0.15, 0.133]}, "uniaxial_stress_along_[1 0 0]_unless_another_is_named": {"strain_%": [-1.0, 0.0, 1.0], "stress_GPa": [-0.51, 0.0, 0.51], "volume_change_per_unit_strain": 0.52, "lowest_form": {"direction": ["[0 1 0]", null, "[1 1 0]"], "mean_distance_from_K_to_its_4_nearest_O_Å": [2.514, 2.513, 2.517]}, "saddle": {"direction": ["[1 0 0]", null, "[0 1 0]"], "mean_distance_from_K_to_its_4_nearest_O_Å": [2.43, 2.43, 2.438]}, "barrier_eV": [0.217, 0.166, 0.128]}}, "run_times": ["r²SCAN relaxation and search for lower states of the perfect supercell, in the DFT code (126 atoms): 163 s on 8 vCPUs (AMD EPYC).", "r²SCAN relaxation and search for lower states, in the DFT code (127 atoms): 168 s on 8 vCPUs (AMD EPYC 9755).", "r²SCAN relaxations and searches for lower states under strain of the perfect supercell, in the DFT code, 5 runs (126 atoms): 282 to 510 s each on 8 vCPUs (AMD EPYC).", "r²SCAN relaxations and searches for lower states under strain, in the DFT code (127 atoms): 1,127 s on 8 vCPUs (AMD EPYC 9755).", "r²SCAN saddle search and search for lower states, in the DFT code (127 atoms): 754 s on 8 vCPUs (AMD EPYC 9755).", "r²SCAN saddle searches and searches for lower states under strain, in the DFT code (127 atoms): 988 s on 8 vCPUs (AMD EPYC 9755).", "HSE06 relaxation and search for lower states of the perfect supercell, in the DFT code (126 atoms): 28 s on one H200.", "HSE06 relaxation and search for lower states, in the DFT code (127 atoms): 24 s on one H100.", "HSE06 saddle search and search for lower states, in the DFT code (127 atoms): 27 s on one H100.", "PBEsol relaxation and search for lower states of the perfect supercell, in the DFT code (126 atoms): 83 s on 8 vCPUs (AMD EPYC).", "PBEsol relaxation and search for lower states, in the DFT code (127 atoms): 151 s on 8 vCPUs (AMD EPYC 9755).", "PBEsol saddle search and search for lower states, in the DFT code (127 atoms): 73 s on 8 vCPUs (AMD EPYC 9755)."]}